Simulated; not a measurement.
{"formula": "MgWO4", "space_group": "P2/c", "property": "the optical frequencies, with the atoms that move in each", "method": {"name": "lattice dynamics at Γ, starting from the crystal as relaxed in AM05", "program": "VASP 6.6.1", "run_in": "AM05", "as_run": ["VASP calculated the vibrations at Γ from displacements in AM05, for the relaxed crystal."], "in_general": "The harmonic frequencies at the zone centre of the primitive cell are calculated in the ground state's own method and magnetic order, for a metal or an insulator. They leave out the longitudinal shift, anharmonicity and the rest of the zone, so they can't show that a crystal is stable. Against 15 or more crystals' measurements, r²SCAN's and HSE06's highest frequency was typically 2 or 3% off, more if soft. Our DFT code gives the force constants, or VASP the forces on displaced atoms, from which our own scripts take them. The scripts impose the crystal's symmetry and the acoustic sum rule, and find the modes."}, "notes": ["VASP calculated the vibrations at Γ from displacements in AM05, for the relaxed crystal."], "structure": {"cell": {"a": 4.707, "b": 5.7, "c": 4.929, "beta": 90.64}, "sites": [["Mg", "2e", 0, 0.172, 0.25], ["W", "2f", 0.5, 0.6806, 0.25], ["O", "4g", 0.2427, 0.1242, 0.601], ["O", "4g", 0.2856, 0.3932, 0.0638]], "relaxed_in": "AM05", "starting_structure": "a measured one from the Crystallography Open Database"}, "values": {"lowest_optical_vibration_at_Γ_in_cm⁻¹": 95, "highest_vibration_at_Γ_without_the_longitudinal_shift_in_cm⁻¹": 904}, "notes_on_the_results": {"notes": ["Optical vibrations at Γ in cm⁻¹, each with the element that has the largest share of its kinetic energy: 95 (90% W), 147 (79% W), 178 (51% O), 184 (72% O), 209 (52% O), 240 (76% O), 253 (86% Mg), 254 (80% Mg), 268 (77% O), 271 (58% Mg), 287 (75% O), 289 (63% Mg), 303 (93% O), 327 (96% O), 333 (87% O), 340 (68% Mg), 342 (96% O), 349 (59% Mg), 379 (68% O), 407 (96% O), 428 (98% O), 452 (95% O), 494 (96% O), 504 (98% O), 539 (99% O), 562 (89% O), 664 (96% O), 673 (95% O), 706 (97% O), 777 (89% O), 801 (91% O), 860 (99% O), 904 (96% O). In a polar crystal these are the transverse frequencies.", "Each element's frequency in cm⁻¹, if one of its atoms moved in every primitive cell, all in step, with the other atoms held, as a root mean square over sites and directions: Mg 289, W 254 and O 517. The root mean square of all the frequencies at Γ, with the three acoustic ones as zero, is 450 cm⁻¹."]}, "run_times": {"this_calculation": ["VASP, AM05 forces in one displaced cell for Γ phonons, 20 runs (12 atoms, 72 k-points): 2.3 to 6.0 min each on 16 vCPUs, summing to 75 min."]}}